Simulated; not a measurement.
{"formula": "Rb3NaNp2Te6", "space_group": "C2/m", "property": "a calculation that gave no result", "of": {"calculation": "an absorption spectrum", "settings": {"gap": "HSE06", "wavelength": 589, "thickness": 500}}, "method": {"name": "an absorption spectrum, for the crystal as relaxed in r²SCAN+rVV10", "program": "dft"}, "notes": ["The remaining notes are on the crystal's structure and ground state.", "A partly filled 5f shell has several states in r²SCAN, and a calculation can end in one that is up to 0.1 eV per atom above the lowest, with another gap and another ranking of the magnetic orders.", "The ground state's moments on neptunium are the spins alone, without the orbital moments that spin–orbit coupling brings. The real moments on neptunium, and their order, may be quite different, or they may vanish.", "With moments on an open 5f shell, the gap in r²SCAN+rVV10 was typically one to two thirds of HSE06's in our tests, both without spin–orbit coupling, which may narrow them.", "With spin–orbit coupling a gap in r²SCAN+rVV10 is usually too narrow, so it needn't be nearer the real one than the gap without.", "r²SCAN+rVV10 can choose the wrong magnetic order, or give one to a crystal that really has none."], "caution": "The crystal's structure or ground state is in some doubt; see the notes after the results.", "structure": {"cell": {"a": 7.925, "b": 13.712, "c": 8.767, "beta": 107.39}, "sites": [["Rb", "2a", 0, 0, 0], ["Rb", "4g", 0, 0.3427, 0], ["Na", "2d", 0, 0.5, 0.5], ["Np", "4h", 0, 0.1677, 0.5], ["Te", "4i", 0.2142, 0, 0.698], ["Te", "8j", 0.2449, 0.3231, 0.7037]], "relaxed_in": "r²SCAN+rVV10", "starting_structure": "a calculated one from the Alexandria database"}, "ground_state": {"method": "r²SCAN+rVV10", "program": "dft", "energy_above_hull_meV_per_atom": 27, "magnetic_order": "antiferromagnetic"}, "notes_on_the_results": {"notes": ["It was stopped before it finished.", "The remaining notes are on the crystal's structure and ground state.", "The ground state's band edges weren't searched for again with spin–orbit coupling, so its gap with that may be too wide."]}, "run_times": {"this_calculation": ["r²SCAN+rVV10 single point with independent-particle optics, with its SCF unconverged (24 atoms, 48 k-points, 200 empty bands, spin-polarised): 8.6 min on 16 vCPUs (AMD EPYC).", "r²SCAN+rVV10 single point with independent-particle optics, unfinished (24 atoms, 48 k-points, 200 empty bands, spin-polarised): 5.0 h on 16 vCPUs (Intel Xeon).", "Together these used 82 vCPU-hours."]}}